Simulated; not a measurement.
{"material": "amorphous SiO₂/largely crystalline HfO₂ with an oxide layer of Bi", "family": "dipole layers between amorphous silica and largely crystalline hafnia", "design": {"dopant": "Bi", "codopant": null, "share": 50}, "added_cations_1e14_per_cm2": {"Bi": 7.26}, "method": "Learned potentials made this structure. NEP89 quenched the two films, and PET-MAD relaxed them, and then, with every mass set to 25 u, melted the middle of the stack at 5000 K, held it at 3200 K for 4.5 ps, cooled it to 1400 K in 9 ps and then to 100 K, and relaxed it. r²SCAN at 500 eV (PAW, Γ point, dipole correction) then relaxed it for up to 12 steps, towards 0.12 eV/Å. Atoms tagged 0 stayed where the potentials put them, and those tagged 2 moved as one body. The undoped stacks' and crystalline oxides' values were calculated beforehand in the DFT code, with the same PAW files. A threshold shift is the vacuum step of a blank, which is the same stack with a layer of HfO₂, less this stack's.", "check_against_measurements": "This method missed its check: for six elements, differences between mean shifts were 0.32 V off, where 0.25 was allowed and predicting no change gives 0.44. That supports a large change's direction, and not its size. The other quantities are unchecked. No measured shift was compared for Bi.", "limits": "There is no silicon channel, gate metal or fixed charge, and the layer was put at the interface by hand. The potentials have no explicit long-range electrostatics. PET-MAD's energies favour large dipoles more than r²SCAN's do, so it probably exaggerates differences between layers. The slab's free faces can set its gap. The melt's height is fixed by an assumed volume for each oxide, which the added thickness mostly repeats.", "note": "This is one small glass. Its step scatters from glass to glass by 0.6 to 1.2 V, depending on the layer, so only the mean of many is a prediction. A state's shares are as the DFT code divides it among the atoms, and another division would give other shares.", "zero_of_the_shifts": "The blank only adds HfO₂ to HfO₂, which should shift nothing, yet its vacuum step lies 0.26 ± 0.05 V from that of the stack with no layer, for an unknown cause. So the zero of these shifts is unsure by about that much, and those from the blank were mostly more negative than the measured ones.", "threshold_shift_of_all_cells_V": {"mean": -0.673, "standard_error": 0.064, "cells": 128, "mean_from_the_stack_with_no_layer": -0.408}, "r2SCAN": {"vacuum_step_hafnia_less_silica_eV": 0.498, "slab_gap_eV": 3.366, "highest_filled_state_shares": {"Si": 0.0, "O": 0.91, "Hf": 0.04, "Bi": 0.05}, "lowest_empty_state_shares": {"Si": 0.03, "O": 0.43, "Hf": 0.02, "Bi": 0.53}, "threshold_shift_V": -0.894, "largest_force_left_eV_per_angstrom": 0.079, "dopants": {"Bi": {"effective_coordination_number": 3.52, "oxygen_bond_angstrom": 2.201, "share_of_its_oxygens_on_Si": 0.48, "share_of_its_oxygens_on_Hf": 0.48}}, "Si_O_Si_bridges": 39, "oxygens_on_one_Si": 18, "O_O_bonds": 0}, "structure_from_the_learned_potentials": {"cell_angstrom": [10.5, 10.5, 31.0], "elements": "Si O O Si Si Si Si O O Si Si O Si O O O O O O Si O O Si O O O O Si O Si O Si O O O O O O Si O O O Si O Si O Si Si O Si O Si Si O O Si O O O O O O O Si O Si O O O O O O O O O O Hf O O O O O O Hf Hf O Hf Hf Hf Hf O Hf O O Hf Hf Hf O O O O O O Hf Hf O O O O O O O Hf O O Hf O O O O O Hf O Hf O O O O O O O Hf O Hf O Hf Hf O O O Hf O Hf Hf Bi O Bi Bi Bi O Bi Bi O O O O O O O O Bi O Bi O", "tags": "11100111110010101000110110011010100010101011100001110010100110110111010111121121121111111211121121112122112111212211122121112212122112112111221111111111111111111111", "positions_angstrom": [[2.424, 2.277, 17.203], [5.857, 5.767, 11.502], [3.456, 4.797, 10.624], [3.596, 3.694, 6.799], [5.059, 10.08, 8.619], [8.142, 3.693, 14.246], [4.458, 5.05, 11.846], [9.494, 2.801, 13.852], [2.538, 6.296, 15.156], [4.009, 5.998, 14.555], [6.963, 6.134, 8.387], [6.933, 4.547, 8.677], [0.354, 0.252, 11.25], [4.485, 0.013, 5.409], [7.39, 3.839, 12.793], [4.47, 0.942, 7.923], [3.592, 0.152, 18.84], [0.477, 1.61, 8.066], [4.698, 9.013, 7.471], [1.615, 8.083, 7.258], [1.882, 10.455, 10.822], [10.194, 5.919, 9.571], [4.222, 6.594, 6.752], [6.343, 2.838, 10.587], [8.514, 6.262, 11.567], [10.227, 4.294, 7.408], [6.672, 10.283, 8.786], [4.886, 10.237, 17.992], [3.646, 0.781, 12.554], [5.058, 1.201, 6.406], [7.013, 3.006, 15.197], [3.952, 9.093, 6.008], [9.969, 10.49, 9.9], [4.401, 7.62, 5.471], [2.312, 8.982, 6.049], [0.42, 6.954, 7.186], [0.006, 4.545, 12.014], [8.428, 6.353, 7.684], [3.036, 3.584, 9.638], [5.656, 6.439, 7.494], [10.354, 9.724, 12.415], [4.059, 3.789, 8.347], [3.354, 0.644, 10.98], [3.276, 2.127, 10.288], [7.484, 3.364, 9.584], [4.502, 2.638, 5.955], [7.608, 0.792, 7.887], [0.862, 3.185, 7.883], [8.03, 2.126, 8.758], [7.024, 6.874, 11.24], [2.367, 9.128, 14.444], [9.543, 5.183, 10.874], [9.959, 5.845, 7.925], [2.048, 3.235, 6.783], [0.063, 1.791, 11.697], [10.395, 0.1, 8.32], [6.928, 7.143, 9.648], [1.39, 3.783, 9.31], [3.802, 5.15, 6.151], [4.373, 10.134, 10.112], [4.38, 8.936, 17.001], [8.996, 0.065, 7.458], [1.668, 3.102, 13.301], [6.268, 2.837, 12.207], [0.916, 9.347, 8.059], [0.166, 3.06, 12.73], [6.343, 1.347, 12.762], [3.704, 5.927, 12.947], [6.688, 1.162, 6.571], [8.772, 3.876, 10.361], [2.917, 7.122, 7.667], [6.81, 8.213, 12.104], [4.168, 2.756, 21.257], [1.263, 2.188, 18.398], [1.18, 8.325, 21.149], [6.835, 0.298, 25.591], [2.279, 5.459, 16.976], [10.033, 0.276, 17.347], [8.765, 6.074, 23.951], [1.54, 3.568, 21.03], [5.891, 3.98, 18.971], [10.029, 4.034, 23.21], [4.316, 5.693, 17.461], [10.25, 0.621, 19.376], [5.086, 7.076, 21.048], [8.858, 4.706, 18.791], [7.116, 10.299, 20.629], [7.672, 3.036, 19.587], [0.324, 2.385, 22.193], [5.363, 5.874, 24.461], [6.658, 8.508, 21.554], [5.679, 2.308, 22.62], [9.202, 7.478, 18.835], [3.676, 9.465, 24.419], [5.622, 7.26, 17.696], [10.441, 5.973, 22.657], [7.702, 7.652, 23.245], [7.768, 4.466, 21.048], [7.504, 9.859, 14.213], [3.828, 0.059, 21.607], [6.748, 4.875, 25.435], [9.106, 7.351, 21.72], [0.468, 7.575, 23.715], [5.595, 9.916, 24.401], [8.27, 6.152, 20.185], [9.768, 2.524, 20.27], [7.509, 2.74, 23.501], [6.184, 6.255, 22.652], [6.468, 6.738, 19.461], [3.64, 7.952, 22.089], [2.087, 2.537, 23.336], [9.148, 10.017, 20.821], [2.84, 0.609, 23.163], [6.161, 7.945, 24.571], [7.048, 8.29, 16.603], [0.54, 7.507, 19.415], [0.365, 4.739, 17.325], [6.481, 0.33, 22.784], [4.721, 4.161, 23.438], [4.046, 5.34, 20.939], [3.609, 6.606, 24.963], [3.014, 4.153, 22.416], [2.329, 4.722, 18.906], [2.886, 9.418, 20.329], [8.644, 9.331, 23.862], [9.988, 0.866, 23.306], [10.051, 8.244, 15.035], [9.0, 2.461, 25.54], [7.479, 2.881, 17.542], [1.936, 5.7, 22.928], [4.556, 1.352, 23.987], [0.46, 4.007, 19.271], [0.062, 5.734, 20.477], [8.277, 0.99, 24.422], [4.989, 7.29, 14.841], [10.341, 9.399, 22.515], [8.402, 4.117, 24.636], [6.605, 1.791, 20.811], [1.057, 0.623, 21.235], [4.046, 7.968, 19.503], [2.559, 7.733, 23.719], [1.554, 9.664, 23.467], [5.832, 3.972, 16.796], [4.041, 3.819, 19.563], [7.664, 10.257, 12.201], [1.474, 7.182, 17.707], [4.436, 9.37, 14.861], [7.756, 0.937, 16.719], [0.887, 8.022, 13.457], [2.227, 3.486, 16.113], [3.36, 2.394, 14.164], [9.095, 5.861, 16.866], [8.692, 5.083, 14.828], [4.792, 3.552, 12.486], [4.67, 4.595, 15.058], [1.115, 9.533, 18.982], [6.065, 9.678, 18.993], [2.465, 0.926, 16.265], [8.176, 0.916, 18.984], [3.911, 2.745, 17.784], [1.165, 9.59, 16.687], [6.791, 5.667, 16.886], [7.783, 7.828, 14.708], [5.567, 0.747, 16.912]]}, "structure_after_r2SCAN": {"cell_angstrom": [10.5, 10.5, 31.0], "elements": "Si O O Si Si Si Si O O Si Si O Si O O O O O O Si O O Si O O O O Si O Si O Si O O O O O O Si O O O Si O Si O Si Si O Si O Si Si O O Si O O O O O O O Si O Si O O O O O O O O O O Hf O O O O O O Hf Hf O Hf Hf Hf Hf O Hf O O Hf Hf Hf O O O O O O Hf Hf O O O O O O O Hf O O Hf O O O O O Hf O Hf O O O O O O O Hf O Hf O Hf Hf O O O Hf O Hf Hf Bi O Bi Bi Bi O Bi Bi O O O O O O O O Bi O Bi O", "tags": "11100111110010101000110110011010100010101011100001110010100110110111010111121121121111111211121121112122112111212211122121112212122112112111221111111111111111111111", "positions_angstrom": [[2.591, 2.253, 17.256], [5.899, 5.737, 11.482], [3.484, 4.766, 10.663], [3.596, 3.694, 6.799], [5.059, 10.08, 8.619], [8.236, 3.669, 14.283], [4.513, 5.018, 11.873], [9.564, 2.764, 13.845], [2.704, 6.32, 15.227], [4.158, 5.988, 14.596], [6.963, 6.134, 8.387], [6.933, 4.547, 8.677], [0.399, 0.26, 11.249], [4.485, 0.013, 5.409], [7.459, 3.834, 12.839], [4.47, 0.942, 7.923], [3.734, 0.105, 18.879], [0.477, 1.61, 8.066], [4.698, 9.013, 7.471], [1.615, 8.083, 7.258], [1.916, 10.446, 10.809], [10.218, 5.917, 9.562], [4.222, 6.594, 6.752], [6.396, 2.845, 10.626], [8.542, 6.256, 11.554], [10.227, 4.294, 7.408], [6.672, 10.283, 8.786], [5.043, 10.189, 18.052], [3.694, 0.786, 12.546], [5.058, 1.201, 6.406], [7.116, 2.987, 15.242], [3.952, 9.093, 6.008], [9.994, 10.498, 9.905], [4.401, 7.62, 5.471], [2.312, 8.982, 6.049], [0.42, 6.954, 7.186], [0.047, 4.544, 12.01], [8.428, 6.353, 7.684], [3.041, 3.581, 9.65], [5.656, 6.439, 7.494], [10.421, 9.743, 12.432], [4.059, 3.789, 8.347], [3.38, 0.645, 10.984], [3.287, 2.118, 10.272], [7.503, 3.37, 9.591], [4.502, 2.638, 5.955], [7.608, 0.792, 7.887], [0.862, 3.185, 7.883], [8.03, 2.126, 8.758], [7.049, 6.867, 11.238], [2.508, 9.157, 14.481], [9.574, 5.177, 10.874], [9.959, 5.845, 7.925], [2.048, 3.235, 6.783], [0.142, 1.807, 11.682], [10.395, 0.1, 8.32], [6.936, 7.142, 9.644], [1.39, 3.783, 9.31], [3.802, 5.15, 6.151], [4.385, 10.126, 10.108], [4.562, 8.883, 17.057], [8.996, 0.065, 7.458], [1.724, 3.114, 13.328], [6.339, 2.829, 12.25], [0.916, 9.347, 8.059], [0.233, 3.061, 12.733], [6.426, 1.336, 12.795], [3.795, 5.897, 12.996], [6.688, 1.162, 6.571], [8.81, 3.876, 10.34], [2.917, 7.122, 7.667], [6.833, 8.203, 12.1], [4.344, 2.735, 21.33], [1.442, 2.16, 18.457], [1.344, 8.292, 21.216], [7.015, 0.277, 25.655], [2.44, 5.439, 17.033], [10.206, 0.251, 17.427], [8.945, 6.054, 24.015], [1.726, 3.546, 21.089], [6.049, 3.929, 19.022], [10.209, 4.013, 23.274], [4.476, 5.688, 17.531], [10.421, 0.586, 19.462], [5.256, 7.05, 21.121], [9.014, 4.681, 18.844], [7.281, 10.281, 20.716], [7.831, 3.008, 19.638], [0.501, 2.37, 22.263], [5.543, 5.854, 24.525], [6.834, 8.485, 21.608], [5.857, 2.298, 22.692], [9.378, 7.428, 18.89], [3.856, 9.445, 24.483], [5.8, 7.212, 17.763], [10.619, 5.95, 22.729], [7.882, 7.632, 23.309], [7.933, 4.438, 21.106], [7.514, 9.796, 14.256], [4.012, 0.041, 21.667], [6.927, 4.855, 25.499], [9.273, 7.311, 21.782], [0.647, 7.555, 23.779], [5.775, 9.896, 24.465], [8.43, 6.123, 20.251], [9.94, 2.502, 20.331], [7.689, 2.72, 23.565], [6.355, 6.237, 22.71], [6.627, 6.695, 19.528], [3.822, 7.941, 22.154], [2.267, 2.517, 23.4], [9.31, 10.005, 20.908], [3.019, 0.589, 23.228], [6.341, 7.924, 24.635], [7.226, 8.231, 16.64], [0.712, 7.465, 19.481], [0.525, 4.704, 17.387], [6.661, 0.309, 22.848], [4.901, 4.141, 23.502], [4.211, 5.315, 20.997], [3.789, 6.585, 25.027], [3.19, 4.132, 22.493], [2.498, 4.694, 18.952], [3.058, 9.39, 20.407], [8.824, 9.311, 23.926], [10.168, 0.845, 23.37], [10.177, 8.285, 15.049], [9.18, 2.441, 25.604], [7.656, 2.836, 17.581], [2.116, 5.68, 22.992], [4.736, 1.331, 24.051], [0.636, 3.976, 19.336], [0.233, 5.702, 20.536], [8.457, 0.97, 24.486], [5.159, 7.276, 14.832], [10.521, 9.372, 22.6], [8.582, 4.096, 24.7], [6.787, 1.78, 20.886], [1.238, 0.614, 21.289], [4.208, 7.948, 19.574], [2.739, 7.713, 23.783], [1.734, 9.644, 23.531], [5.985, 3.924, 16.841], [4.204, 3.789, 19.638], [7.731, 10.222, 12.26], [1.611, 7.159, 17.747], [4.595, 9.353, 14.92], [7.915, 0.869, 16.819], [1.027, 8.078, 13.487], [2.383, 3.46, 16.159], [3.398, 2.37, 14.212], [9.253, 5.826, 16.928], [8.83, 5.036, 14.879], [4.861, 3.534, 12.524], [4.799, 4.589, 15.123], [1.273, 9.493, 19.056], [6.226, 9.663, 19.061], [2.617, 0.914, 16.3], [8.336, 0.884, 19.054], [4.073, 2.725, 17.832], [1.336, 9.568, 16.773], [6.962, 5.612, 16.959], [7.94, 7.781, 14.743], [5.713, 0.694, 16.962]]}, "run_times": ["melt and quench of 2 cells with the learned potential PET-MAD, 64 runs (164 atoms): 2,056 to 6,137 s each on 4 vCPUs (AMD EPYC, Intel Xeon).", "r²SCAN relaxation, 128 runs (164 atoms): 102 to 1,683 s each on 16 vCPUs (AMD EPYC, Intel Xeon).", "HSE06 single point, 4 runs (164 atoms): 392 to 1,036 s each on 16 vCPUs (AMD EPYC, Intel Xeon)."]}